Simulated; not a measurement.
{"formula": "TiFeIr4Zn2", "space_group": "P4/mmm", "property": "magnetic ground state among collinear orders", "method": {"name": "r²SCAN", "program": "dft", "known_error": "On metals of V to Ni other than oxides and halides in our tests, it told rightly whether a magnet has a net moment or is an antiferromagnet in 82 of 96, made strong magnets' net moments 14% too large on average, and gave moments to 13 of 22 that have no magnetic order. Its competing phases and elements may have used any of our builds. Put on one zero, their energies agreed within 0.13 meV per atom in nine of ten, but about one magnetic run in fifty ended in another state."}, "notes": ["The moments are spins alone, and a site's is that within a sphere whose radius is about 0.4 of its atom's shortest bond.", "The values with spin–orbit coupling rest on a further run, with no atom moved and the spins started along c. All the others leave it out.", "The polarisation is averaged over about 0.1 eV.", "Moments that are too large can reverse the polarisation's sign, as they do in iron.", "In our tests r²SCAN made most magnetic metals' net moments too large, a few by over half. A weak moment can be several times too large, and even a large one may not be real."], "caution": "Some of these results are doubtful; see the notes after them.", "values": {"magnetic_order": "ferromagnetic", "kind_of_order_is_decided_in_this_method": true, "net_moment_μB_per_formula_unit": 4.27, "magnetisation_T": 0.45, "site_moments_μB": {"Ti": -0.1, "Fe": 3.41, "Ir": 0.27}, "spin_polarisation_at_fermi_level_percent": 48, "with_spin_orbit": {"sizes_of_spin_moments_μB": {"Fe": 3.4, "Ir": 0.27}, "net_spin_moment_μB_per_formula_unit": 4.29}, "without_it_on_the_same_k_points": {"sizes_of_spin_moments_μB": {"Fe": 3.41, "Ir": 0.28}, "net_spin_moment_μB_per_formula_unit": 4.34}, "list_of_orders": [{"order": "parallel spins", "energy_meV_per_magnetic_atom": 0}, {"order": "spins opposed in none of the Fe–Fe pairs at 4.27 Å and 1/6 at 6.04 Å", "energy_meV_per_magnetic_atom": 50}, {"order": "spins opposed in none of the Fe–Fe pairs at 4.27 Å and 1/3 at 6.04 Å", "energy_meV_per_magnetic_atom": 93}, {"order": "spins opposed in all of the Fe–Fe pairs at 4.27 Å and none at 6.04 Å", "energy_meV_per_magnetic_atom": 101}]}, "structure": {"cell": {"a": 4.266, "c": 6.045}, "sites": [["Ti", "1a", 0, 0, 0], ["Fe", "1d", 0.5, 0.5, 0.5], ["Ir", "4i", 0, 0.5, 0.2541], ["Zn", "1b", 0, 0, 0.5], ["Zn", "1c", 0.5, 0.5, 0]], "relaxed_in": "r²SCAN", "starting_structure": "a calculated one from the Open Quantum Materials Database"}, "ground_state": {"method": "r²SCAN", "program": "dft", "energy_above_hull_meV_per_atom": 0}, "notes_on_the_results": {"notes": ["By their coarse meshes of k-points, the list's energies can be several meV off.", "This is the lowest state found from eight collinear starts. The list's distances and energies, per Fe, are from rougher runs with fewer k-points, on the structure relaxed from parallel spins. With the full k-points, and relaxed only where that promised a gain, the best other state of short period (spins opposed in none of the pairs at 4.27 Å and 1/3 at 6.04 Å) lies 93 meV per Fe higher. An order that turns over less often, as with two layers up and two down, or unevenly, as with one spin in four, lies closer to parallel spins, at +45 meV per Fe with the full k-points, but isn't counted as the best other state. The list leaves out further states, from +128 up."]}}